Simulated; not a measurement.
{"formula": "AgAlSe2", "space_group": "P3m1", "property": "surface energy and band edges", "of": {"face": "(1 1 -2 0)", "termination": "AgAlSe2, with AgAlSe2 at 1.86 Å beneath it as cut"}, "method": {"name": "r²SCAN on a slab", "program": "dft"}, "notes": ["The cut breaks 8.7 Al–Se (2.52 to 2.62 Å) and 4.3 Ag–Se (2.79 Å) bonds per nm², for the two new faces together.", "The slab is bare and stoichiometric. A learned potential (PET-OMat) chose its cut and starting positions, from which r²SCAN relaxed it, with its middle held.", "The remaining notes are on the crystal's structure and ground state.", "r²SCAN puts Cu's and Ag's filled d levels too high, so such a compound's gap is typically 0.6 to 1.1 eV too narrow, and can close."], "caution": "Some of these results are doubtful; see the notes after them.", "values": {"surface_energy_J_per_m2": null, "ionisation_energy_eV": null, "electron_affinity_eV": null}, "structure": {"cell": {"a": 3.724, "c": 7.131}, "sites": [["Ag", "1a", 0, 0, 0], ["Al", "1b", "1/3", "2/3", 0.4596], ["Se", "1a", 0, 0, 0.6438], ["Se", "1c", "2/3", "1/3", 0.2499]], "relaxed_in": "r²SCAN", "starting_structure": "a calculated one from the Alexandria database", "slab": {"atoms": 40, "thickness_A": 18.6, "surface_cell": {"a": 6.45, "b": 7.13, "gamma": 90.0}}}, "ground_state": {"method": "r²SCAN", "program": "dft", "energy_above_hull_meV_per_atom": 96, "magnetic_order": "none"}, "notes_on_the_results": {"notes": ["More than 3.5 Å below the face, neighbouring atoms move 0.6 Å against each other as the slab relaxes, so it may no longer be a piece of this crystal. So its figures are unreliable, and none is given as a value.", "The remaining notes are on the crystal's structure and ground state.", "The crystal lies 96 meV per atom above another structure of this formula, a measured one (COD 1509160) in space group I-42d."], "on_the_method": {"known_error": "None applies, since it gives no value."}}, "run_times": {"this_property": ["The learned potential PET-OMat, first guess at the structure, which DFT may not use (4 atoms): 8 s on 4 vCPUs (AMD EPYC).", "The learned potential PET-OMat, screening and relaxations of candidate slabs, 4 runs (at most 128 atoms): from 52 s (1 face) to 2.9 min (12 faces) on 16 vCPUs (Intel Xeon), summing to 5.6 min.", "r²SCAN single point, 15 runs: from 15 s (40 atoms, 12 k-points, cell with vacuum) to 4.9 min (80 atoms, 35 k-points, cell with vacuum) on 16 vCPUs, summing to 23 min.", "r²SCAN single point, 12 runs: from 12 s (4 atoms, 162 k-points) to 1.8 min (4 atoms, 2,268 k-points) on 4 vCPUs, summing to 7.6 min.", "r²SCAN relaxation in a fixed cell, 4 runs (cell with vacuum): from 33 s (40 atoms, 9 k-points, 8 steps) to 1.9 min (56 atoms, 12 k-points, 7 steps) on 16 vCPUs, summing to 4.0 min.", "r²SCAN single point with band energies, 2 runs (cell with vacuum): 1.8 min (40 atoms, 12 k-points, bands at 20 k-points) and 2.1 min (56 atoms, 16 k-points, bands at 21 k-points) on 16 vCPUs.", "r²SCAN single point with band energies, 2 runs (4 atoms, bands at 1 k-point): 6 s (108 k-points) and 7 s (196 k-points) on 4 vCPUs (Intel Xeon).", "HSE06 single point with band energies (4 atoms, 196 k-points, bands at 4 k-points): 20 s on 16 vCPUs (Intel Xeon).", "HSE06 single point (40 atoms, 10 k-points, cell with vacuum): 7.1 min on 16 vCPUs (Intel Xeon).", "Together these used 12 vCPU-hours.", "These runs were for 6 cuts of its faces together."]}}